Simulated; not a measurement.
{"formula": "La2IrO6", "space_group": "P2_1/c", "property": "a calculation that gave no result", "of": {"calculation": "magnetocrystalline anisotropy", "settings": {"functional": "r2SCAN", "self-consistent": false}}, "method": {"name": "magnetocrystalline anisotropy, for the crystal as relaxed in r²SCAN", "program": "dft"}, "notes": ["The remaining notes are on the crystal's structure and ground state.", "With spin–orbit coupling a gap in r²SCAN is usually too narrow, so it needn't be nearer the real one than the gap without.", "The magnetic orders were compared without spin–orbit coupling, which is strong on Ir, and can change which is lowest.", "r²SCAN can choose the wrong magnetic order, or give one to a crystal that really has none."], "caution": "The crystal's structure or ground state is in some doubt; see the notes after the results.", "structure": {"cell": {"a": 5.476, "b": 6.295, "c": 9.063, "beta": 122.34}, "sites": [["La", "4e", 0.2809, 0.0915, 0.7464], ["Ir", "2a", 0, 0, 0], ["O", "4e", 0.1157, 0.0481, 0.238], ["O", "4e", 0.2012, 0.7304, 0.0645], ["O", "4e", 0.3441, 0.1486, 0.0468]], "relaxed_in": "r²SCAN", "starting_structure": "a calculated one from the Alexandria database"}, "ground_state": {"method": "r²SCAN", "program": "dft", "energy_above_hull_meV_per_atom": 0, "magnetic_order": "antiferromagnetic"}, "notes_on_the_results": {"notes": ["The anisotropy is not settled, since spin–orbit coupling cants the spins or mixes the levels too strongly for second variation to hold. Second variation gives K = 5.79 MJ/m³, which isn't given as a value. Spin–orbit coupling is added to the collinear state by second variation. In r²SCAN the spin moments within atomic spheres are Ir ±1.11, O1 ±0.19, O2 ±0.19, O3 ±0.16 μB. Without spin–orbit coupling, and on a rough k-mesh, the gap is about 0.9 eV. The finest k-mesh has 480 points, with 148 empty bands and a smearing of 0.05 eV.", "The remaining notes are on the crystal's structure and ground state.", "Without a U, the gap in r²SCAN of a compound with moments on an open d shell can be several times too narrow."]}, "run_times": {"this_calculation": ["r²SCAN single point with force-theorem magnetic anisotropy, 2 runs (18 atoms, 60 k-points, spin-polarised): 52 s and 3.2 min (480-point k-mesh for the non-self-consistent bands) on 16 vCPUs (AMD EPYC).", "pymatgen, Ewald sums of magnetic dipoles: 1 s on 4 vCPUs (Intel Xeon).", "Together these used 66 vCPU-minutes."]}}